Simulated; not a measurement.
{"formula": "HgMnAl4Se8", "space_group": "P-4", "property": "effective masses", "method": {"name": "r²SCAN+rVV10 without spin–orbit coupling or phonons, as the bare bands' conductivity masses, averaged over each edge's carriers at 300 K", "program": "The DFT code and BoltzTraP2 26.3.1", "known_error": "We have no test on magnets, whose masses depend strongly on the functional."}, "notes": ["A carrier's mass is the harmonic mean over directions.", "The distance to the next band is the least at one k-point, among the states within 0.1 eV of the edge.", "The masses are averaged over magnetic domains.", "Spin–orbit coupling on its heavy atoms can change the masses markedly.", "The moments are held in their order, which a real crystal may have lost at 300 K. Another order, even of nearly the same energy, can halve or double a heavy mass.", "The remaining notes are on the crystal's structure and ground state.", "Without a U, the gap in r²SCAN+rVV10 of a compound with moments on an open d shell can be several times too narrow.", "r²SCAN+rVV10 can choose the wrong magnetic order, or give one to a crystal that really has none."], "structure": {"cell": {"a": 5.721, "c": 10.741}, "sites": [["Hg", "1a", 0, 0, 0], ["Mn", "1d", 0.5, 0.5, 0.5], ["Al", "1b", 0, 0, 0.5], ["Al", "1c", 0.5, 0.5, 0], ["Al", "2g", 0, 0.5, 0.2516], ["Se", "4h", 0.2357, 0.2411, 0.6322], ["Se", "4h", 0.2632, 0.7241, 0.8597]], "relaxed_in": "r²SCAN+rVV10", "starting_structure": "a calculated one, made by putting other elements into a structure from the Materials Project or the Crystallography Open Database and relaxing it with the learned potential PET-OMat"}, "values": {"electron_mass_mₑ": 0.25, "electron_masses_by_direction_mₑ": {"in the ab plane": 0.22, "along c": 0.33}, "electron_density_of_states_mass_mₑ": 0.24, "effective_density_of_conduction_states_at_300_K_per_cm3": 3e+18, "distance_to_the_next_conduction_band_of_its_spin_eV": 0.69, "hole_mass_mₑ": 2.6, "hole_masses_by_direction_mₑ": {"in the ab plane": 3.1, "along c": 2.0}, "hole_density_of_states_mass_mₑ": 3.0, "effective_density_of_valence_states_at_300_K_per_cm3": 1.3e+20, "distance_to_the_next_valence_band_of_its_spin_eV": 0.01}, "ground_state": {"method": "r²SCAN+rVV10", "program": "dft", "energy_above_hull_meV_per_atom": 1, "magnetic_order": "antiferromagnetic"}, "notes_on_the_results": {"notes": ["The magnetic cell is twice as large as the crystal's primitive cell. That folds the bands, so the next band can be the same one, brought from another wavevector."]}, "run_times": {"this_property": ["r²SCAN+rVV10 single point with band energies, 6 runs (28 atoms, 64 k-points, spin-polarised): from 78 s (bands at 29 k-points) to 16 min (bands at 320 k-points) on 16 vCPUs (Intel Xeon), summing to 50 min.", "BoltzTraP2, band interpolation and Boltzmann transport (28 atoms, 16 bands, 590 irreducible k-points): 13 s on 4 vCPUs (AMD EPYC).", "Together these used 13 vCPU-hours."]}}